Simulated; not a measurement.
{"formula": "Mg3MoO6", "space_group": "R3", "property": "shifts of the vibrations at Γ with pressure", "method": {"name": "harmonic modes at Γ, from force constants by perturbation theory in r²SCAN, in cells with 2% less and more volume, with the shape and atoms relaxed", "program": "The DFT code, with our own scripts for the modes and their slopes", "known_error": "In our tests on 14 insulators without moments, half of 62 measured slopes, all under 10 cm⁻¹ per GPa, were met within 0.4, and nine in ten within 1.1."}, "notes": ["A Grüneisen parameter is −d ln ν/d ln V, and a slope is that times the frequency over the bulk modulus, both at zero pressure and 0 K.", "Polar modes are taken at their transverse frequencies.", "In our tests, two codes' Grüneisen parameters differed by up to 0.15 for lines above 170 cm⁻¹, and mostly by up to 0.4 for those from 90 to 150, and none under 90 was compared.", "The remaining notes are on the crystal's structure and ground state.", "The gap in r²SCAN is typically 20 to 30% too narrow, by our tests."], "structure": {"cell": {"a": 5.125, "c": 13.8}, "sites": [["Mg", "3a", 0, 0, 0], ["Mg", "3a", 0, 0, 0.2163], ["Mg", "3a", 0, 0, 0.505], ["Mo", "3a", 0, 0, 0.7085], ["O", "9b", 0.034, 0.3337, 0.7737], ["O", "9b", 0.0453, 0.6736, 0.2799]], "relaxed_in": "r²SCAN", "starting_structure": "a calculated one from the Alexandria database"}, "values": {"highest_mode_slope_cm-1_per_GPa": 3.8, "highest_mode_gruneisen_parameter": 0.72, "least_gruneisen_parameter_of_modes_from_50_cm-1": 0.72, "modes": [{"frequency_cm-1": 203, "symmetry": "A", "allowed_in": "Raman and infrared", "gruneisen_parameter": 1.44, "slope_cm-1_per_GPa": 1.9, "kinetic_energy_and_motion": "Mg 69%, Mo 26%"}, {"frequency_cm-1": 229, "symmetry": "E", "allowed_in": "Raman and infrared", "gruneisen_parameter": 1.9, "slope_cm-1_per_GPa": 2.9, "kinetic_energy_and_motion": "O 61%, Mg 26%"}, {"frequency_cm-1": 243, "symmetry": "A", "allowed_in": "Raman and infrared", "gruneisen_parameter": 2.97, "slope_cm-1_per_GPa": 4.8, "kinetic_energy_and_motion": "Mg 53%, O 46%; stretches Mg–O"}, {"frequency_cm-1": 257, "symmetry": "E", "allowed_in": "Raman and infrared", "gruneisen_parameter": 1.28, "slope_cm-1_per_GPa": 2.2, "kinetic_energy_and_motion": "O 50%, Mg 32%, Mo 19%"}, {"frequency_cm-1": 294, "symmetry": "E", "allowed_in": "Raman and infrared", "gruneisen_parameter": 1.53, "slope_cm-1_per_GPa": 3.0, "kinetic_energy_and_motion": "O 76%, Mg 15%"}, {"frequency_cm-1": 319, "symmetry": "A", "allowed_in": "Raman and infrared", "gruneisen_parameter": 0.72, "slope_cm-1_per_GPa": 1.5, "kinetic_energy_and_motion": "Mg 73%, O 26%"}, {"frequency_cm-1": 330, "symmetry": "E", "allowed_in": "Raman and infrared", "gruneisen_parameter": 1.36, "slope_cm-1_per_GPa": 3.0, "kinetic_energy_and_motion": "Mg 82%, O 16%"}, {"frequency_cm-1": 370, "symmetry": "A", "allowed_in": "Raman and infrared", "gruneisen_parameter": 2.16, "slope_cm-1_per_GPa": 5.3, "kinetic_energy_and_motion": "O 88%; stretches Mg–O"}, {"frequency_cm-1": 377, "symmetry": "E", "allowed_in": "Raman and infrared", "gruneisen_parameter": 1.57, "slope_cm-1_per_GPa": 3.9, "kinetic_energy_and_motion": "Mg 57%, O 37%"}, {"frequency_cm-1": 397, "symmetry": "A", "allowed_in": "Raman and infrared", "gruneisen_parameter": 0.95, "slope_cm-1_per_GPa": 2.5, "kinetic_energy_and_motion": "O 38%, Mg 38%, Mo 24%"}, {"frequency_cm-1": 418, "symmetry": "A", "allowed_in": "Raman and infrared", "gruneisen_parameter": 1.62, "slope_cm-1_per_GPa": 4.5, "kinetic_energy_and_motion": "O 82%, Mg 16%; stretches Mg–O"}, {"frequency_cm-1": 421, "symmetry": "E", "allowed_in": "Raman and infrared", "gruneisen_parameter": 1.6, "slope_cm-1_per_GPa": 4.5, "kinetic_energy_and_motion": "O 55%, Mg 41%; stretches Mg–O"}, {"frequency_cm-1": 492, "symmetry": "E", "allowed_in": "Raman and infrared", "gruneisen_parameter": 1.38, "slope_cm-1_per_GPa": 4.5, "kinetic_energy_and_motion": "O 90%"}, {"frequency_cm-1": 551, "symmetry": "A", "allowed_in": "Raman and infrared", "gruneisen_parameter": 0.98, "slope_cm-1_per_GPa": 3.6, "kinetic_energy_and_motion": "O 88%"}, {"frequency_cm-1": 585, "symmetry": "E", "allowed_in": "Raman and infrared", "gruneisen_parameter": 1.14, "slope_cm-1_per_GPa": 4.5, "kinetic_energy_and_motion": "O 90%; stretches Mg–O"}, {"frequency_cm-1": 608, "symmetry": "A", "allowed_in": "Raman and infrared", "gruneisen_parameter": 0.96, "slope_cm-1_per_GPa": 3.9, "kinetic_energy_and_motion": "O 91%; stretches Mo–O and Mg–O"}, {"frequency_cm-1": 647, "symmetry": "E", "allowed_in": "Raman and infrared", "gruneisen_parameter": 1.0, "slope_cm-1_per_GPa": 4.3, "kinetic_energy_and_motion": "O 88%; stretches Mo–O and Mg–O"}, {"frequency_cm-1": 791, "symmetry": "A", "allowed_in": "Raman and infrared", "gruneisen_parameter": 0.72, "slope_cm-1_per_GPa": 3.8, "kinetic_energy_and_motion": "O 99%; stretches Mo–O"}], "bulk_modulus_GPa": 150, "percent_change_of_axes_for_1_percent_of_volume": {"a": 0.3, "c": 0.39}}, "ground_state": {"method": "r²SCAN", "program": "dft", "energy_above_hull_meV_per_atom": 44, "magnetic_order": "none"}, "notes_on_the_results": {"notes": ["A separate calculation of its harmonic spectrum, by frozen waves, found no imaginary mode at its own wavevectors."]}, "run_times": {"this_property": ["r²SCAN relaxation in a fixed cell, 5 runs (10 atoms, 432 k-points): from 11 s (2 steps) to 18 s (5 steps) on 16 vCPUs (AMD EPYC), summing to 71 s.", "r²SCAN DFPT Γ-point phonons with their ground state, 3 runs (10 atoms, 162 k-points): 15 to 18 s each on 16 vCPUs (AMD EPYC), summing to 49 s.", "Together these used 32 vCPU-minutes."]}}